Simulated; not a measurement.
{"formula": "Ag2O", "space_group": "Pn-3m", "property": "point defect", "of": {"defect": "interstitial Cu"}, "method": {"name": "r²SCAN supercell at one k-point, searched from several starting structures in PBEsol, relaxed in VASP, given its energies by single points in our DFT code, corrected for its size, and set against HSE06's band edges", "program": "VASP 6.6.1 for the supercells' structures, with our DFT code for their energies, our DFT code for the band edges and the permittivity, and pydefect 0.10.1 for the correction", "known_error": "This sort of defect wasn't checked systematically, but donors' levels deeper than 0.1 eV were 0.4 eV from measured ones on average, and anion vacancies' 0.6 eV; formation energies were 0.5 eV off for Schottky and Frenkel pairs, nearly all in halides, and a like calculation of neutral oxygen vacancies was 0.8 eV off. All those tests but the oxygen vacancies' had VASP's energies for the supercells, and not our DFT code's. The cells weren't relaxed again in our DFT code, which would usually change the energies only slightly."}, "notes": ["Where Cu has a partly filled d or f shell, its levels are less sure, since r²SCAN misplaces such a shell.", "Only the nearest neighbours are listed, so longer bonds may be left out.", "The remaining notes are on the crystal's structure and ground state.", "r²SCAN puts Cu's and Ag's filled d levels too high, so such a compound's gap is typically 0.8 to 1.5 eV too narrow, and can close."], "caution": "Some of these results are doubtful; see the notes after them.", "values": {"host_band_gap_eV": 1.14, "stable_charges": [1, 0], "transition_levels": [{"charges": "+1/0", "above_valence_band_eV": 0.99, "below_conduction_band_eV": 0.15, "kind": "shallow donor"}], "formation_energy_with_fermi_level_at_valence_band_top_eV": {"+1": 1.18, "0": 2.17}, "formation_energy_with_fermi_level_in_mid_gap_eV": 1.75, "growth_for_these_energies": {"chemical_potentials_from_elements_at_0_K_eV": {"Cu": -1.36}, "in_equilibrium_with": ["solid Ag₃O from the Materials Project", "solid AgCuO₂"]}}, "structure": {"origin_choice": 2, "cell": {"a": 4.757}, "sites": [["Ag", "4b", 0, 0, 0], ["O", "2a", 0.25, 0.25, 0.25]], "relaxed_in": "r²SCAN", "starting_structure": "a measured one from the Crystallography Open Database"}, "ground_state": {"method": "r²SCAN", "program": "our DFT code", "energy_above_hull_meV_per_atom": 0, "magnetic_order": "none"}, "notes_on_the_results": {"notes": ["Charges from +3 to −1 were calculated, in a supercell of 48 atoms whose images lie 9.5 Å apart. There, at one mean-value k-point, away from Γ, VASP relaxed nine defect structures with PBEsol, and then, with r²SCAN, the best at each charge that the defect held. A relaxation stops, often at its first step in the second functional, once it is predicted to gain under 4 meV more in the first or 8 meV in the second, and that gain is counted. One that runs out of steps may have up to 50 meV left. The size correction (after Kumagai and Oba) uses a static permittivity of 6.9, from our DFT code's perturbation theory with r²SCAN. That functional gives this crystal a direct gap of only 0.24 eV, so the permittivity is a rough one, from a coarse k-mesh that avoids the points of high symmetry.", "Aligned by the mean electrostatic potential, HSE06's valence-band top lies 0.60 eV below r²SCAN's, and its conduction-band bottom 0.30 eV above r²SCAN's, whose gap is 0.24 eV with the supercell's settings. Unless it is said below, a deep level stays put while those edges move, so its depth changes by that edge's shift.", "The formation energies and levels are from single points in our DFT code with r²SCAN, at the same k-point, on the structures that VASP relaxed: the perfect cell's and the defect's at a charge of +1. The elements' energies are our DFT code's too, as the chemical potentials are. The structures, the spins, the orbitals that decide which states count and the band masses are VASP's. So are r²SCAN's own gap and band edges above.", "The level (+1/0) is shallow: no deeper state of its electron was found by a search that began in PBEsol, and a hydrogen-like model with a calculated band mass of 0.53 free-electron masses binds it by roughly 0.15 eV.", "At a charge of +1, it has 2 O at 1.86 Å.", "By these energies the crystal can't form from O₂ at 1000 K and 1 bar (−1.10 eV for O), so the growth that needs the least of that gas is taken, whether or not it is the best. From its element at 0 K, whatever else that would form, it costs 1.37 eV less."]}, "run_times": {"this_property": ["Our DFT code, r²SCAN single point, 3 runs: from 7 s (6 atoms, 5×5×5 k-mesh) to 21 s (49 atoms, 1 k-point, charged cell) on 4 vCPUs (Intel Xeon), summing to 35 s.", "Our DFT code, HSE06 single point (6 atoms, 128 k-points): 10 s on 16 vCPUs (AMD EPYC).", "Our DFT code, r²SCAN single point with band energies (6 atoms, 256 k-points, bands at 4 k-points): 9 s on 4 vCPUs (Intel Xeon).", "Our DFT code, r²SCAN DFPT permittivity and Born charges with their ground state (6 atoms, 5×5×5 k-mesh): 2.3 min on 4 vCPUs (Intel Xeon).", "Our DFT code, r²SCAN DFPT Γ-point phonons with their ground state (6 atoms, 5×5×5 k-mesh): 10 min on 4 vCPUs (Intel Xeon).", "pydefect, finite-size charge corrections, 9 runs: 2 s each on 4 vCPUs (Intel Xeon), summing to 18 s.", "Its runs, timed or not, include those on the perfect crystal, and any on an element, but not those behind its hull of competing phases."]}}